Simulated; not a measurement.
{"material": "amorphous SiO₂/largely crystalline HfO₂ with an oxide layer of 75% B and 25% Pm", "family": "dipole layers between amorphous silica and largely crystalline hafnia", "design": {"dopant": "B", "codopant": "Pm", "share": 25}, "added_cations_1e14_per_cm2": {"B": 5.44, "Pm": 1.81}, "method": "Learned potentials made this structure. NEP89 quenched the two films, and PET-MAD relaxed them, and then, with every mass set to 25 u, melted the middle of the stack at 5000 K, held it at 3200 K for 4.5 ps, cooled it to 1400 K in 9 ps and then to 100 K, and relaxed it. r²SCAN in our DFT code at 500 eV (PAW, Γ point, dipole correction) then relaxed it for up to 12 steps, towards 0.12 eV/Å. Atoms tagged 0 stayed where the potentials put them, and those tagged 2 moved as one body. The undoped stacks' and crystalline oxides' values were calculated beforehand in our DFT code, with the same PAW files. A threshold shift is the vacuum step of a blank, which is the same stack with a layer of HfO₂, less this stack's. The learned potential is poor for open 4f shells, so it melted La in place of Pm, and only the DFT relaxation tells the two apart. There Pm is trivalent, with its 4f electrons held in the core, so their levels are left out of the gap.", "check_against_measurements": "This method missed its check: for six elements, differences between mean shifts were 0.32 V off, where 0.25 was allowed and predicting no change gives 0.44. That supports a large change's direction, and not its size. The other quantities are unchecked. No measured shift was compared for B. No measured shift was compared for Pm.", "limits": "There is no silicon channel, gate metal or fixed charge, and the layer was put at the interface by hand. The potentials have no explicit long-range electrostatics. PET-MAD's energies favour large dipoles more than r²SCAN's do, so it probably exaggerates differences between layers. The slab's free faces can set its gap. The melt's height is fixed by an assumed volume for each oxide, which the added thickness mostly repeats.", "note": "This is one small glass. Its step scatters from glass to glass by 0.6 to 1.2 V, depending on the layer, so only the mean of many is a prediction. A state's shares are as our DFT code divides it among the atoms, and another division would give other shares.", "caution": "Some of these results are doubtful; see the notes after them.", "zero_of_the_shifts": "The blank only adds HfO₂ to HfO₂, which should shift nothing, yet its vacuum step lies 0.26 ± 0.05 V from that of the stack with no layer, for an unknown cause. So the zero of these shifts is unsure by about that much, and those from the blank were mostly more negative than the measured ones.", "threshold_shift_of_all_cells_V": {"mean": -0.311, "standard_error": 0.077, "cells": 128, "mean_from_the_stack_with_no_layer": -0.047}, "r2SCAN": {"vacuum_step_hafnia_less_silica_eV": -2.872, "slab_gap_eV": 3.186, "highest_filled_state_shares": {"O": 0.95, "Si": 0.05, "Hf": 0.0, "Pm": 0.0, "B": 0.0}, "lowest_empty_state_shares": {"O": 0.39, "Si": 0.0, "Hf": 0.61, "Pm": 0.0, "B": 0.0}, "threshold_shift_V": 0.486, "largest_force_left_eV_per_angstrom": 0.35, "dopants": {"B": {"effective_coordination_number": 2.96, "oxygen_bond_angstrom": 1.37, "share_of_its_oxygens_on_Si": 0.29, "share_of_its_oxygens_on_Hf": 0.59}, "Pm": {"effective_coordination_number": 4.11, "oxygen_bond_angstrom": 2.265, "share_of_its_oxygens_on_Si": 0.67, "share_of_its_oxygens_on_Hf": 0.33}}, "Si_O_Si_bridges": 42, "oxygens_on_one_Si": 12, "O_O_bonds": 0}, "structure_from_the_learned_potentials": {"cell_angstrom": [10.5, 10.5, 29.0], "elements": "O Si Si Si O O O Si O O O Si Si O Si O Si Si Si O Si O O Si O O O Si Si O O O O O Si O O Si O O Si O O O O Si O O Si O O O O Si O Si O O O Si Si O O Si O O O O O O O O Hf O O Hf O O O O Hf O O Hf Hf O Hf O O O Hf O Hf O O O O O Hf O Hf O O O Hf O O Hf O O Hf Hf O O Hf O O O O Hf Hf O O O O Hf O Hf O O Hf O O O Hf O O O Hf O Hf O O Hf O O Pm B O O B O Pm O O B O O B O B O O B", "tags": "11100011111001000110111001011001110001011000001100101011000001110010000121212211121221122211111221212111221211112122221122111122221211222222112111111111111111111111", "positions_angstrom": [[3.55, 3.48, 12.61], [4.233, 3.133, 11.18], [6.318, 7.444, 9.3], [1.159, 3.825, 6.079], [6.919, 7.622, 6.095], [6.469, 1.469, 6.316], [10.356, 4.216, 10.063], [9.761, 4.632, 11.537], [6.532, 9.336, 15.945], [7.172, 10.436, 11.286], [4.529, 9.998, 11.604], [8.874, 3.632, 6.404], [10.361, 4.846, 8.58], [1.353, 7.056, 14.046], [3.841, 4.795, 5.883], [1.033, 4.197, 7.666], [7.846, 0.888, 6.993], [6.747, 10.441, 9.704], [4.112, 0.235, 10.174], [4.77, 3.497, 5.484], [6.61, 5.068, 11.537], [5.829, 1.397, 16.049], [6.225, 5.023, 16.382], [8.081, 8.376, 6.978], [1.217, 0.791, 8.316], [8.175, 4.773, 11.289], [1.856, 8.238, 7.496], [1.955, 5.919, 14.994], [0.677, 10.371, 9.512], [8.982, 2.022, 6.698], [10.392, 9.069, 8.948], [5.79, 3.644, 11.278], [5.869, 8.947, 9.759], [7.067, 3.321, 17.838], [2.26, 1.358, 7.213], [3.602, 4.779, 7.482], [3.718, 9.927, 8.706], [6.651, 0.313, 15.143], [2.317, 4.683, 5.29], [10.259, 0.392, 10.78], [0.746, 10.106, 11.856], [7.567, 8.204, 8.538], [1.594, 2.268, 6.064], [10.159, 4.002, 5.453], [4.715, 6.122, 5.561], [6.066, 3.047, 6.367], [10.466, 6.066, 11.942], [5.482, 0.912, 9.55], [0.318, 7.854, 7.972], [0.245, 6.421, 8.746], [1.892, 9.946, 10.618], [8.157, 9.908, 6.437], [9.638, 1.743, 16.347], [4.162, 3.597, 8.424], [10.015, 3.589, 12.733], [6.0, 9.858, 12.337], [7.372, 3.883, 5.842], [3.384, 2.216, 8.025], [7.768, 0.681, 8.579], [3.17, 9.232, 7.33], [5.41, 7.195, 6.571], [3.782, 4.051, 9.911], [6.35, 6.341, 10.478], [0.003, 7.227, 13.079], [5.585, 6.609, 8.086], [2.811, 0.039, 6.436], [3.568, 1.682, 10.817], [9.612, 7.793, 6.851], [8.996, 4.578, 7.727], [4.389, 8.449, 6.639], [5.712, 3.369, 7.939], [6.353, 8.438, 12.956], [4.188, 0.03, 23.281], [1.904, 7.246, 18.097], [5.66, 0.031, 21.896], [3.125, 0.102, 19.546], [2.895, 8.788, 23.653], [8.18, 7.029, 21.702], [9.225, 7.1, 14.018], [6.748, 8.607, 20.056], [0.523, 1.561, 17.943], [8.183, 3.53, 21.703], [7.004, 10.361, 18.068], [4.188, 3.53, 23.284], [6.772, 5.283, 22.187], [1.804, 8.795, 20.102], [0.688, 5.528, 18.213], [5.655, 7.032, 21.894], [0.089, 1.78, 23.704], [0.088, 8.782, 23.706], [5.712, 1.612, 18.245], [9.485, 5.025, 19.218], [8.177, 3.599, 19.614], [6.984, 1.721, 19.962], [1.83, 5.374, 20.062], [2.934, 0.031, 21.695], [5.336, 8.779, 23.709], [1.714, 10.39, 18.072], [9.44, 3.53, 23.284], [3.856, 3.298, 15.004], [1.521, 5.285, 22.182], [4.313, 1.826, 19.79], [9.362, 8.757, 19.954], [1.753, 1.688, 19.956], [1.525, 1.782, 22.181], [0.404, 7.034, 21.891], [7.455, 7.994, 17.677], [6.775, 1.78, 22.189], [4.195, 0.312, 17.723], [9.87, 7.124, 18.094], [3.483, 1.366, 16.051], [8.238, 7.046, 19.406], [5.66, 3.532, 21.897], [9.459, 1.95, 19.356], [1.524, 8.783, 22.179], [0.409, 0.032, 21.89], [0.086, 5.282, 23.706], [5.333, 5.282, 23.71], [6.302, 5.503, 13.041], [2.92, 3.428, 19.498], [9.438, 7.031, 23.283], [8.186, 0.024, 21.703], [8.48, 4.386, 16.156], [1.234, 3.544, 18.338], [3.686, 5.142, 18.507], [8.45, 0.127, 19.56], [2.932, 3.533, 21.7], [9.443, 0.028, 23.283], [8.146, 5.283, 23.657], [8.149, 1.783, 23.658], [0.446, 8.77, 18.6], [2.892, 5.287, 23.653], [0.912, 5.412, 16.16], [7.116, 5.325, 20.057], [6.773, 8.781, 22.187], [2.928, 7.04, 21.697], [0.407, 3.533, 21.891], [2.896, 1.784, 23.652], [4.185, 7.033, 23.282], [5.336, 1.78, 23.709], [3.225, 6.994, 19.569], [4.347, 8.962, 19.901], [8.146, 8.78, 23.66], [4.328, 4.683, 16.638], [3.419, 6.131, 15.627], [1.166, 0.489, 13.133], [7.045, 6.998, 14.497], [3.2, 3.76, 13.862], [5.976, 0.358, 13.685], [2.062, 4.541, 14.068], [5.484, 8.245, 19.605], [5.198, 7.085, 18.991], [10.289, 3.569, 14.908], [1.704, 2.105, 16.327], [0.217, 8.677, 12.363], [1.308, 0.104, 14.457], [4.113, 2.88, 17.567], [8.28, 0.399, 14.988], [9.506, 0.649, 15.534], [0.138, 10.42, 15.187], [7.006, 9.181, 17.249], [9.759, 10.318, 18.046], [2.561, 10.487, 14.958], [7.311, 4.221, 16.741]]}, "structure_after_r2SCAN": {"cell_angstrom": [10.5, 10.5, 29.0], "elements": "O Si Si Si O O O Si O O O Si Si O Si O Si Si Si O Si O O Si O O O Si Si O O O O O Si O O Si O O Si O O O O Si O O Si O O O O Si O Si O O O Si Si O O Si O O O O O O O O Hf O O Hf O O O O Hf O O Hf Hf O Hf O O O Hf O Hf O O O O O Hf O Hf O O O Hf O O Hf O O Hf Hf O O Hf O O O O Hf Hf O O O O Hf O Hf O O Hf O O O Hf O O O Hf O Hf O O Hf O O Pm B O O B O Pm O O B O O B O B O O B", "tags": "11100011111001000110111001011001110001011000001100101011000001110010000121212211121221122211111221212111221211112122221122111122221211222222112111111111111111111111", "positions_angstrom": [[3.225, 3.623, 12.464], [4.151, 3.23, 11.189], [6.286, 7.494, 9.285], [1.159, 3.825, 6.079], [6.919, 7.622, 6.095], [6.469, 1.469, 6.316], [10.345, 4.25, 10.075], [9.672, 4.816, 11.449], [6.431, 9.863, 15.696], [7.143, 10.565, 11.237], [4.492, 10.041, 11.51], [8.874, 3.632, 6.404], [10.361, 4.846, 8.58], [1.33, 7.512, 13.696], [3.841, 4.795, 5.883], [1.033, 4.197, 7.666], [7.846, 0.888, 6.993], [6.731, 10.497, 9.661], [4.126, 0.32, 10.099], [4.77, 3.497, 5.484], [6.574, 5.215, 11.579], [5.708, 1.939, 15.768], [6.212, 5.635, 16.112], [8.081, 8.376, 6.978], [1.217, 0.791, 8.316], [8.089, 4.862, 11.138], [1.856, 8.238, 7.496], [1.941, 6.436, 14.706], [0.599, 10.407, 9.482], [8.982, 2.022, 6.698], [10.392, 9.069, 8.948], [5.658, 3.82, 11.484], [5.874, 9.02, 9.706], [6.857, 3.903, 17.601], [2.26, 1.358, 7.213], [3.602, 4.779, 7.482], [3.718, 9.927, 8.706], [6.527, 0.824, 14.892], [2.317, 4.683, 5.29], [10.086, 0.553, 10.611], [0.447, 10.282, 11.785], [7.567, 8.204, 8.538], [1.594, 2.268, 6.064], [10.159, 4.002, 5.453], [4.715, 6.122, 5.561], [6.066, 3.047, 6.367], [10.318, 6.322, 11.722], [5.48, 0.989, 9.478], [0.318, 7.854, 7.972], [0.245, 6.421, 8.746], [1.674, 9.961, 10.691], [8.157, 9.908, 6.437], [9.485, 2.47, 16.011], [4.162, 3.597, 8.424], [9.917, 3.91, 12.749], [5.944, 10.065, 12.265], [7.372, 3.883, 5.842], [3.384, 2.216, 8.025], [7.768, 0.681, 8.579], [3.17, 9.232, 7.33], [5.41, 7.195, 6.571], [3.792, 4.109, 9.884], [6.237, 6.468, 10.533], [-0.134, 7.432, 12.899], [5.585, 6.609, 8.086], [2.811, 0.039, 6.436], [3.587, 1.741, 10.809], [9.612, 7.793, 6.851], [8.996, 4.578, 7.727], [4.389, 8.449, 6.639], [5.712, 3.369, 7.939], [6.355, 8.723, 12.995], [4.084, 0.628, 22.932], [1.806, 7.846, 17.77], [5.556, 0.629, 21.547], [3.008, 0.678, 19.212], [2.791, 9.385, 23.304], [8.076, 7.627, 21.352], [9.292, 6.961, 14.011], [6.639, 9.166, 19.728], [0.419, 2.17, 17.58], [8.079, 4.128, 21.354], [6.906, 10.926, 17.784], [4.084, 4.128, 22.934], [6.668, 5.881, 21.838], [1.686, 9.401, 19.751], [0.579, 6.139, 17.935], [5.551, 7.629, 21.544], [-0.015, 2.378, 23.355], [-0.016, 9.379, 23.357], [5.603, 2.18, 17.966], [9.442, 5.727, 19.131], [8.132, 4.239, 19.278], [6.9, 2.313, 19.656], [1.76, 5.976, 19.724], [2.83, 0.629, 21.346], [5.232, 9.377, 23.36], [1.608, 11.0, 17.728], [9.336, 4.128, 22.935], [3.791, 3.831, 14.777], [1.417, 5.883, 21.833], [4.214, 2.394, 19.503], [9.282, 9.376, 19.609], [1.649, 2.281, 19.608], [1.421, 2.38, 21.831], [0.3, 7.632, 21.542], [7.402, 8.558, 17.384], [6.671, 2.378, 21.84], [4.098, 0.865, 17.44], [9.776, 7.717, 17.753], [3.367, 1.896, 15.775], [8.178, 7.63, 19.103], [5.556, 4.129, 21.548], [9.36, 2.584, 19.02], [1.42, 9.381, 21.83], [0.305, 0.63, 21.541], [-0.018, 5.88, 23.357], [5.229, 5.88, 23.36], [6.487, 5.717, 13.101], [2.82, 4.012, 19.141], [9.334, 7.629, 22.934], [8.082, 0.622, 21.354], [8.512, 5.134, 16.388], [1.087, 4.15, 18.033], [3.599, 5.732, 18.173], [8.363, 0.753, 19.23], [2.828, 4.131, 21.35], [9.339, 0.626, 22.934], [8.042, 5.881, 23.308], [8.045, 2.381, 23.309], [0.332, 9.386, 18.227], [2.788, 5.885, 23.304], [0.909, 6.021, 15.908], [6.988, 5.924, 19.702], [6.669, 9.379, 21.838], [2.824, 7.638, 21.348], [0.303, 4.131, 21.542], [2.792, 2.382, 23.303], [4.081, 7.63, 22.933], [5.232, 2.378, 23.36], [3.13, 7.598, 19.212], [4.248, 9.546, 19.598], [8.042, 9.378, 23.31], [4.3, 5.222, 16.342], [3.415, 6.648, 15.308], [0.902, 0.726, 12.988], [7.116, 7.333, 14.42], [3.025, 4.154, 13.66], [5.828, 0.729, 13.459], [1.955, 5.019, 13.85], [5.379, 8.837, 19.248], [5.081, 7.721, 18.56], [10.119, 4.367, 14.811], [1.608, 2.722, 16.012], [-0.29, 8.948, 12.34], [1.121, 0.562, 14.319], [3.981, 3.443, 17.298], [8.146, 0.987, 14.759], [9.354, 1.304, 15.29], [-0.008, 11.016, 15.135], [6.922, 9.74, 16.975], [9.638, 10.956, 17.71], [2.396, 10.998, 14.785], [7.243, 4.88, 16.647]]}, "notes_on_the_results": {"known_limit": "Where our DFT code holds a lanthanide's 4f shell in the core, it uses pslibrary's PAW files with an added f projector. That projector was set by agreement with VASP, so a repeat in VASP isn't wholly independent. "}, "run_times": ["melt and quench of 2 cells with the learned potential PET-MAD, 64 runs (164 atoms): 3,337 to 7,454 s each on 4 vCPUs (AMD EPYC).", "r²SCAN relaxation in our DFT code, 128 runs (164 atoms): 127 to 736 s each on 16 vCPUs (AMD EPYC, Intel Xeon).", "HSE06 single point in our DFT code, 4 runs (164 atoms): 388 to 731 s each on 16 vCPUs (AMD EPYC, Intel Xeon)."]}